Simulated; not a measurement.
{"formula": "AlGeP", "space_group": "P3m1", "property": "point defect", "of": {"defect": "S on P's site", "site": ["P", "1b", "1/3", "2/3", 0.0816]}, "method": {"name": "HSE06 supercell at one k-point, with the atoms held where r²SCAN left them after a search in PBEsol, and corrected for its size", "program": "VASP 6.6.1, with our DFT code for the band gap and the permittivities, and pydefect 0.10.1 for the correction"}, "notes": ["Charges from +1 to −1 were calculated, in a supercell of 54 atoms whose images lie 11.8 Å apart. There, at one mean-value k-point, away from Γ, VASP relaxed eleven defect structures with PBEsol, and then, with r²SCAN, the best at each charge that the defect held. A relaxation stops, often at its first step in the second functional, once it is predicted to gain under 4 meV more in the first or 8 meV in the second, and that gain is counted. One that runs out of steps may have up to 50 meV left. The size correction (after Kumagai and Oba) uses a static permittivity of 11.3 to 11.4 by axis. Of two sites it is on the one that is lowest at a charge of +1, by 0.25 eV in PBEsol. Its other charges were started only there, and on another site its levels may differ.", "Only the nearest neighbours are listed, so longer bonds may be left out.", "A shallow level's depth isn't the hybrid's own, since the model takes its mass and permittivity from the study in r²SCAN."], "caution": "Some of these results are doubtful; see the notes after them.", "values": {"host_band_gap_eV": 1.29, "stable_charges": [1, 0], "further_charges_may_be_stable": true, "transition_levels": [{"charges": "+1/0", "above_valence_band_eV": 1.25, "below_conduction_band_eV": 0.04, "kind": "shallow donor"}]}, "structure": {"cell": {"a": 3.92, "c": 9.641}, "sites": [["Al", "1a", 0, 0, 0], ["Al", "1b", "1/3", "2/3", 0.3268], ["Ge", "1a", 0, 0, 0.7411], ["Ge", "1c", "2/3", "1/3", 0.6521], ["P", "1b", "1/3", "2/3", 0.0816], ["P", "1c", "2/3", "1/3", 0.4067]], "relaxed_in": "r²SCAN", "starting_structure": "a calculated one from the Alexandria database"}, "ground_state": {"method": "r²SCAN", "program": "our DFT code", "energy_above_hull_meV_per_atom": 63, "magnetic_order": "none"}, "notes_on_the_results": {"notes": ["VASP then ran HSE06 on two of the defect's structures and on the perfect cell, with the atoms held. Those are the states that were stable in r²SCAN or might become so, and the hybrid hasn't tested any other charge. The valence-band top is the perfect cell's highest level, moved by r²SCAN's step from its k-point to the true top, and the gap of 1.3 eV is HSE06's by our DFT code.", "As the Fermi level rises through the gap, the defect's charge goes from +1 to 0. (+1/0) is shallow: no deeper state of its electron was found, and a hydrogen-like model with a calculated band mass of 0.37 free-electron masses binds it by roughly 0.039 eV. No negative state was found to be stable in the gap.", "Counting from the valence-band top, the study from r²SCAN's energies, in the same gap, has (+1/0) shallow, about 0.039 eV from the conduction-band bottom by a hydrogen-like model.", "At a charge of +1, it has 4 Al at 2.40 to 2.48 Å, where P had 4 Al at 2.36 to 2.40 Å.", "In HSE06 some of the charge is in a band at a charge of 0, so that state is left out.", "At a charge of −1 the extra electrons spread widely from each of the search's usual starting structures that settled in PBEsol, whose conduction band lies too low. So four distorted starting structures were relaxed again at a k-point where that band lies 0.27 eV higher. The lowest structure that kept those electrons localised gave no such state back at the usual k-point, with its atoms held. A DX centre isn't ruled out.", "These further numbers aren't settled. A state at a charge of 0 isn't counted, since some of the charge is in a band. If it is counted, then by HSE06's own states, at +1 and 0, (+1/0) lies 0.06 eV below the conduction-band bottom. The energy of so spread an electron depends on the cell. At its one k-point, the perfect crystal's lowest empty level lies 0.29 eV above the conduction-band bottom, and the electron gains up to 0.11 eV by exchange with itself.", "The remaining notes are on the crystal's structure and ground state.", "At its size, the gap in r²SCAN is typically 20 to 40% too narrow, by our tests, and can be under half the real one."], "on_the_method": {"known_error": "Twenty donors' levels were 0.13 eV from measured ones on average, but the eight deeper than 0.1 eV were 0.3 off and the worst 1.2."}}, "run_times": {"this_property": ["Our DFT code, r²SCAN single point (6 atoms, 72 k-points): 6 s on 4 vCPUs (AMD EPYC).", "Our DFT code, HSE06 single point (6 atoms, 144 k-points): 27 s on 16 vCPUs (AMD EPYC).", "Our DFT code, r²SCAN single point with band energies (6 atoms, 144 k-points, bands at 4 k-points): 5 s on 4 vCPUs (AMD EPYC).", "Our DFT code, r²SCAN DFPT Γ-point phonons, permittivity and Born charges with their ground state (6 atoms, 243 k-points, 1,125-point k-mesh for the density and further k-points of its own for the field's response): 39 s on 16 vCPUs (AMD EPYC).", "pydefect, finite-size charge corrections, 12 runs: 1 to 2 s each on 4 vCPUs, summing to 23 s.", "Its runs, timed or not, include those on the perfect crystal, and the semilocal search for the defect's structures."]}}